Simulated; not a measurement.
{"formula": "Mg3Au4Ga2", "space_group": "C2/m", "property": "plasma frequency and Fermi velocity", "method": {"name": "r²SCAN", "program": "The DFT code and BoltzTraP2 26.3.1", "known_error": "In our tests on 28 metals, its plasma frequencies missed the measured ones by 13% in the median and were mostly too high, most of all in the magnets Fe and FeSn, at 1.7 and 2.6 times the measured."}, "notes": ["BoltzTraP2 interpolated the bands from 2664 irreducible k-points. The sums over the Fermi surface are at 300 K, without spin–orbit coupling. The plasma frequency is Drude's, unscreened. All electrons are taken to have one mean free path λ, which isn't calculated. Correlations that make electrons heavier are left out."], "values": {"plasma_frequency_eV": 6.77, "rms_fermi_velocity_1e5_m_per_s": 11.1, "resistivity_times_mean_free_path_1e-16_ohm_m2": 12.3, "lowest_plasma_frequency_eV": 6.09, "highest_plasma_frequency_eV": 7.15, "resistivity_times_mean_free_path_along_best_axis_1e-16_ohm_m2": 10.7, "resistivity_times_mean_free_path_along_worst_axis_1e-16_ohm_m2": 15.3}, "structure": {"cell": {"a": 10.161, "b": 4.422, "c": 8.432, "beta": 121.61}, "sites": [["Mg", "2a", 0, 0, 0], ["Mg", "4i", 0.3449, 0, 0.3176], ["Au", "4i", 0.066, 0, 0.3904], ["Au", "4i", 0.2856, 0, 0.9306], ["Ga", "4i", 0.369, 0, 0.6982]], "relaxed_in": "r²SCAN", "starting_structure": "a calculated one from the Alexandria database"}, "ground_state": {"method": "r²SCAN", "program": "dft", "energy_above_hull_meV_per_atom": 35, "magnetic_order": "none"}, "notes_on_the_results": {"notes": ["The plasma frequency is 7.15 eV along b, 7.03 at 18° from [101] and 6.09 at 5° from [10−1], with a root mean square of 6.77. On their own k-mesh, these sums have 0.26 states per eV and atom at the Fermi level.", "The resistivity times λ is 10.7 × 10⁻¹⁶ Ω m² along b, 11.9 at 14° from [101] and 15.3 along [10−1], with a harmonic mean of 12.3."]}, "run_times": {"this_property": ["r²SCAN single point with band energies, 8 runs (9 atoms, 288 k-points): from 10 s (bands at 134 k-points) to 27 s (bands at 1,332 k-points) on 16 vCPUs, summing to 2.2 min.", "BoltzTraP2, band interpolation and Boltzmann transport, 4 runs (9 atoms): from 13 s (5 bands, 134 irreducible k-points) to 40 s (6 bands, 2,664 irreducible k-points) on 4 vCPUs (Intel Xeon), summing to 83 s.", "Together these used 42 vCPU-minutes."]}}